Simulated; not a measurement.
{"formula": "La2Mn3Si5", "space_group": "P-1", "property": "electric field gradients and quadrupole couplings", "method": {"name": "r²SCAN", "program": "dft", "known_error": "In our tests on 74 crystals, none a known magnet or with a U, 83 quadrupole couplings lay typically 10% from the measured ones, but small ones can be far off, and in four salts with nearly degenerate d orbitals Fe's Mössbauer splittings were mostly 1.6 to 3 times too large."}, "notes": ["The gradients are for atoms at rest. Vzz is the tensor's principal value of largest size. A coupling is the size of eQVzz/h, for the isotope's tabulated quadrupole moment Q (Stone, IAEA, INDC(NDS)-0833, 2021). A site's number counts its element's sites in the structure's order.", "The gradients are those of the magnetic state, whose order, uneven filling of the orbitals or slight distortion can give a site a gradient or an asymmetry that the structure's symmetry forbids. Where it makes a site's atoms differ, the largest is given. An NQR line leaves out the hyperfine field of that order, which would split it.", "The remaining notes are on the crystal's structure and ground state.", "r²SCAN can give a metal moments that are too large, or that the real one lacks, and can choose the wrong order."], "caution": "Some of these results are doubtful; see the notes after them.", "structure": {"cell": {"a": 5.811, "b": 8.43, "c": 8.431, "alpha": 94.04, "beta": 109.83, "gamma": 109.75}, "sites": [["La", "2i", 0.2375, 0.3703, 0.1042], ["La", "2i", 0.261, 0.8897, 0.6377], ["Mn", "2i", 0.1004, 0.9486, 0.2407], ["Mn", "2i", 0.2439, 0.5017, 0.4995], ["Mn", "2i", 0.4078, 0.7782, 0.0459], ["Si", "2i", 0.1613, 0.5509, 0.7657], ["Si", "2i", 0.2239, 0.0037, 0.0012], ["Si", "2i", 0.2502, 0.7135, 0.2851], ["Si", "2i", 0.2518, 0.2824, 0.7165], ["Si", "2i", 0.3445, 0.2393, 0.4478]], "relaxed_in": "r²SCAN", "starting_structure": "a guess, made by putting other elements into a known structure and scaling its cell"}, "values": {"sites": {"La1": {"Vzz_1e21_V_per_m2": -3.29, "asymmetry": 0.21, "isotope": "139La", "quadrupole_coupling_size_MHz": 16.4, "highest_NQR_line_MHz": 3.5}, "La2": {"Vzz_1e21_V_per_m2": -2.37, "asymmetry": 0.53, "isotope": "139La", "quadrupole_coupling_size_MHz": 11.8, "highest_NQR_line_MHz": 2.46}, "Mn1": {"Vzz_1e21_V_per_m2": -3.73, "asymmetry": 0.47, "Vzz_axis": "at 37° to its shortest bond (to Si)", "isotope": "55Mn", "quadrupole_coupling_size_MHz": 29.8, "highest_NQR_line_MHz": 8.59}, "Mn2": {"Vzz_1e21_V_per_m2": 1.72, "asymmetry": 0.22, "Vzz_axis": "at 76° to its shortest bond (to Si)", "isotope": "55Mn", "quadrupole_coupling_size_MHz": 13.7, "highest_NQR_line_MHz": 4.08}, "Mn3": {"Vzz_1e21_V_per_m2": -2.66, "asymmetry": 0.52, "Vzz_axis": "at 54° to its shortest bond (to Si)", "isotope": "55Mn", "quadrupole_coupling_size_MHz": 21.2, "highest_NQR_line_MHz": 6.07}, "Si1": {"Vzz_1e21_V_per_m2": -3.18, "asymmetry": 0.31}, "Si2": {"Vzz_1e21_V_per_m2": 2.7, "asymmetry": 0.96}, "Si3": {"Vzz_1e21_V_per_m2": 3.95, "asymmetry": 0.36}, "Si4": {"Vzz_1e21_V_per_m2": 3.2, "asymmetry": 0.48}, "Si5": {"Vzz_1e21_V_per_m2": -3.2, "asymmetry": 0.65}}}, "ground_state": {"method": "r²SCAN", "program": "dft", "energy_above_hull_meV_per_atom": 78, "magnetic_order": "antiferromagnetic", "kind_of_order_is_decided_in_this_method": false}, "notes_on_the_results": {"notes": ["By Löwdin's projections, Mn1's d orbitals hold 5.80 electrons, and dxy + dx²−y² − (dxz + dyz)/2 − dz² is −0.09, with z along the axis of Vzz; Mn2's d orbitals hold 5.74 electrons, and dxy + dx²−y² − (dxz + dyz)/2 − dz² is +0.03, with z along the axis of Vzz; Mn3's d orbitals hold 5.71 electrons, and dxy + dx²−y² − (dxz + dyz)/2 − dz² is −0.07, with z along the axis of Vzz. These counts move charge from anions to cations, so they compare only between sites with like neighbours, and to about 0.03 electron. A positive imbalance makes Vzz more positive, but uneven p orbitals, which aren't counted, often outweigh it.", "At La1, La2, Si1, Si2, Si3, Si4 and Si5, a coarser mesh of k-points may change the gradient by up to a quarter, or by 0.04 × 10²¹ V/m² where it is small.", "Where the asymmetry is near 1, Vzz's sign and axis say little.", "The remaining notes are on the crystal's structure and ground state.", "The crystal's relaxation began in space group Ibam with 20 atoms in the primitive cell, and didn't keep that symmetry.", "Another structure of this formula, one built by analogy with a form of Tb₂Mn₃Si₅, in space group Pnnm, lies 17 meV per atom below the crystal.", "The magnetic order is undecided, since the lowest states are too close to rank with confidence.", "Against the structure on which the magnetic orders were first compared, the lowest one's relaxation strains the crystal by up to 1.3% and shifts atoms by up to 0.17 Å."]}, "run_times": {"this_property": ["r²SCAN single point with electric field gradients, 2 runs (40 atoms, spin-polarised): 3.2 min (75 k-points) and 5.3 min (144 k-points) on 16 vCPUs (Intel Xeon).", "r²SCAN single point (40 atoms, 144 k-points, spin-polarised): 7.4 min on 16 vCPUs (Intel Xeon).", "Together these used 4.3 vCPU-hours."]}}